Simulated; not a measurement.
{"formula": "InMoO4F", "space_group": "C2/m", "property": "Seebeck coefficient against doping and temperature", "of": {"carriers": "electrons"}, "method": {"name": "Boltzmann equation at a constant relaxation time, on HSE06's bands with spin–orbit coupling, as our own script fitted them to its levels and r²SCAN's", "program": "The DFT code and BoltzTraP2 26.3.1", "known_error": "In our only tests with gaps over 1 eV in r²SCAN, on three oxides and TiCoSb, whose gaps reach 2.2 eV, it fell short of all 14 measured coefficients, typically by a third."}, "notes": ["BoltzTraP2 interpolated the bands from 215 k-points that symmetry leaves distinct, and misses further points near the edges by about 1 meV.", "Each mass is that of one parabolic band with as many electrons and the same conductivity or Seebeck coefficient.", "The values without an axis are for grains of all orientations side by side. In so low a symmetry the axes are the conductivity's principal ones, which are found anew at each doping and temperature.", "While one sign of carrier conducts, the coefficient depends on how the relaxation time changes with energy, and not on its length. The second set of values has scattering in proportion to the density of states, which in doped crystals missed measurements by more, nearly always falling short, and sometimes had the wrong sign.", "The highest power factor is sought among the dopings of 10¹⁷ to 10²¹ per cm³ that give the coefficient the carriers' own sign, and leave the Fermi level within 0.5 eV of the gap.", "Doping only moves the Fermi level in the static crystal's bands, which is crude at 10²¹ per cm³. Phonon drag and polarons are left out, and whether the crystal can be so doped or so heated isn't calculated.", "The remaining notes are on the crystal's structure and ground state.", "In a wide-gap oxide of Ti, V, Nb, Ta, Mo or W, the gap in r²SCAN is typically 0 to 15% below the measured edge of absorption, by our tests."], "values": {"net_doping_per_cm3": [1e+18, 1e+19, 1e+20, 1e+21], "seebeck_coefficient_microvolt_per_K": {"300 K": [-683, -485, -288, -106], "600 K": [-748, -550, -351, -155], "900 K": [-773, -575, -376, -175]}, "seebeck_coefficient_with_scattering_by_density_of_states_microvolt_per_K": {"300 K": [-646, -448, -255, -93], "600 K": [-732, -534, -337, -149], "900 K": [-766, -568, -369, -172]}, "seebeck_coefficient_by_axis_microvolt_per_K": {"best conducting": {"300 K": [-690, -492, -295, -112], "600 K": [-756, -558, -360, -163], "900 K": [-781, -583, -384, -183]}, "second": {"300 K": [-682, -484, -289, -108], "600 K": [-742, -544, -345, -145], "900 K": [-762, -564, -365, -161]}, "third": {"300 K": [-655, -456, -259, -73], "600 K": [-710, -511, -313, -115], "900 K": [-738, -540, -341, -141]}}, "conductivity_over_relaxation_time_1e18_per_ohm_m_s": {"300 K": [0.0094, 0.094, 0.93, 8.6], "600 K": [0.0084, 0.084, 0.83, 7.9], "900 K": [0.0075, 0.075, 0.74, 7.0]}, "conductivity_over_relaxation_time_by_axis_1e18_per_ohm_m_s": {"best conducting": {"300 K": [0.018, 0.18, 1.8, 18], "600 K": [0.017, 0.17, 1.7, 17], "900 K": [0.016, 0.16, 1.6, 15]}, "second": {"300 K": [0.0055, 0.055, 0.55, 5.1], "600 K": [0.0049, 0.049, 0.48, 4.5], "900 K": [0.0042, 0.042, 0.41, 3.8]}, "third": {"300 K": [0.0044, 0.044, 0.42, 3.0], "600 K": [0.003, 0.03, 0.29, 2.3], "900 K": [0.0022, 0.022, 0.22, 1.8]}}, "fermi_level_above_the_conduction_band_bottom_eV": {"300 K": [-0.14, -0.08, -0.02, 0.07], "600 K": [-0.34, -0.22, -0.1, 0.05], "900 K": [-0.55, -0.37, -0.19, 0.01]}, "conductivity_mass_in_electron_masses": {"300 K": [3.0, 3.0, 3.0, 3.3], "600 K": [3.4, 3.4, 3.4, 3.6], "900 K": [3.8, 3.8, 3.8, 4.0]}, "seebeck_mass_in_electron_masses": {"300 K": [4.3, 4.3, 4.3, 3.9], "600 K": [3.6, 3.6, 3.6, 3.2], "900 K": [2.9, 2.9, 2.9, 2.6]}, "highest_power_factor_over_relaxation_time_1e10_W_per_m_K2_s": {"300 K": 11, "600 K": 19, "900 K": 22}, "doping_at_that_power_factor_per_cm3": {"300 K": 5e+20, "600 K": 8e+20, "900 K": 9e+20}, "seebeck_coefficient_at_that_power_factor_microvolt_per_K": {"300 K": -160, "600 K": -178, "900 K": -189}, "gap_of_these_bands_eV": 5.46}, "structure": {"cell": {"a": 9.12, "b": 7.111, "c": 8.346, "beta": 118.08}, "sites": [["In", "4i", 0.1782, 0, 0.1925], ["Mo", "4i", 0.3617, 0, 0.7035], ["O", "4i", 0.2234, 0, 0.468], ["O", "4i", 0.4331, 0, 0.2636], ["O", "8j", 0.1721, 0.2986, 0.1957], ["F", "4i", 0.0833, 0, 0.9089]], "relaxed_in": "r²SCAN", "starting_structure": "a calculated one from the Alexandria database"}, "ground_state": {"method": "r²SCAN", "program": "dft", "energy_above_hull_meV_per_atom": 11, "magnetic_order": "none"}, "notes_on_the_results": {"notes": ["The bands are r²SCAN's, corrected by a fit to HSE06's own levels at 38 k-points. Near the edges the fit misses a point that is left out of it by about 2 meV, on average.", "The bands have a gap of 5.46 eV, against a gap of 4.39 eV in r²SCAN with spin–orbit coupling.", "Within 0.3 eV of their bottom, the conduction bands have minima at a point near k = (0.72, 0, −0.04) (2 valleys). Here k is in the reciprocal axes of the conventional cell. Valleys with a barrier of under 15 meV between them count as one."]}, "run_times": {"this_property": ["r²SCAN+SOC single point with band energies, 5 runs (14 atoms, 45 k-points): from 9 s (bands at 7 k-points) to 35 s (bands at 100 k-points) on 16 vCPUs (AMD EPYC), summing to 1.8 min.", "Gaussian-process model of a hybrid's correction to the bands, 3 runs: 1 to 2 s each on 4 vCPUs (Intel Xeon), summing to 5 s.", "HSE06+SOC single point with band energies, 2 runs (14 atoms, 16 k-points, light settings): 65 s (bands at 13 k-points) and 96 s (bands at 18 k-points) on 16 vCPUs (AMD EPYC).", "BoltzTraP2, band interpolation and Boltzmann transport (14 atoms, 16 bands, 215 irreducible k-points): 6 s on 4 vCPUs (Intel Xeon).", "BoltzTraP2, band interpolation and search for valleys (14 atoms, 16 bands, 215 irreducible k-points): 2 s on 4 vCPUs (Intel Xeon).", "Together these used 72 vCPU-minutes."]}}